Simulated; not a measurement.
{"formula": "Pt", "space_group": "Fm-3m", "property": "the elastic constants, and the bulk, shear and Young's moduli", "method": {"name": "small strains, starting from the crystal as relaxed in PBEsol", "program": "our DFT code", "run_in": "PBEsol", "as_run": ["Our DFT code strained the relaxed crystal, in PBEsol."], "in_general": "The cell is strained slightly along each independent direction, its atoms are relaxed, and the elastic constants are read from the stresses, in the ground state's own method and magnetic order. The moduli are Hill's means for a dense polycrystal at 0 K. They say how a perfect crystal gives at first, and nothing of when it yields or breaks. Our DFT code, VASP or ABINIT gives the forces and stresses, and our own scripts fit the constants to them. Outside our DFT code they also relax the atoms, and they correct VASP's stress for its cutoff."}, "notes": ["Our DFT code strained the relaxed crystal, in PBEsol."], "values": {"bulk_modulus_in_GPa": 288, "shear_modulus_in_GPa": 63, "Young's_modulus_in_GPa": 176}, "structure": {"cell": {"a": 3.918}, "sites": [["Pt", "4a", 0, 0, 0]], "relaxed_in": "PBEsol", "starting_structure": "a measured one from the Crystallography Open Database"}, "notes_on_the_results": {"notes": ["Elastic constants in GPa (atoms relaxed under strains of about 2%): C₁₁ = 356, C₁₂ = 254, C₄₄ = 72.6.", "A polycrystal, by Hill's mean: bulk modulus 288 GPa, shear modulus 63.0 GPa, Young's modulus 176 GPa, Poisson's ratio 0.40."]}, "run_times": {"this_calculation": ["Our DFT code, PBEsol relaxation in a fixed cell for the elastic constants, 2 runs (1 atom, 29×29×29 k-mesh, 1 step): 7 to 10 s each on 4 vCPUs."]}}